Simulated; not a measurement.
{"formula": "CaYPdPt", "space_group": "Amm2", "property": "optical response and colour of a metal", "method": {"name": "r²SCAN", "program": "dft", "known_error": "In our tests on 21 metals, its reflectance near 633 nm missed the measured one by 4 percentage points in the median, but by 19 to 28 in copper, TiN and AuAl₂, and in an earlier test by 38 in VN."}, "notes": ["The spectrum is that of independent particles, without local fields or spin–orbit coupling. The free electrons' damping isn't calculated, but taken as 0.1 eV. The transitions between bands are smeared by 0.1 eV, and their lifetimes, which would smooth peaks and dips, are left out.", "A reflectance is a flat surface's at normal incidence, and the colour is that of its mirror reflection in daylight. They and ε are means over polarisations. The film is free-standing and has that mean ε, and the sunlight is AM1.5G. The sphere is far smaller than the wavelength, and a value for a range is a mean over photon energy.", "The lowest plasmon is taken as the first energy at which ε₁ rises through zero with an ε₂ under 2, or under 5 if that zero is sharp. The strongest peak of energy loss can lie far higher. Over 8 eV ε₁ often grazes zero, so the plasmon can be many eV wide, and another zero could have counted. Its energy hasn't been tested against measurement."], "structure": {"cell": {"a": 4.338, "b": 3.847, "c": 10.79}, "sites": [["Ca", "2a", 0, 0, 0], ["Y", "2b", 0.5, 0, 0.2791], ["Pd", "2b", 0.5, 0, 0.5612], ["Pt", "2a", 0, 0, 0.7256]], "relaxed_in": "r²SCAN", "starting_structure": "a calculated one from the Alexandria database"}, "values": {"unscreened_plasma_energy_of_free_electrons_eV": 4.18, "least_unscreened_plasma_energy_over_polarisations_eV": 3.5, "polarisation_of_plasmon_and_onset": "along a", "lowest_plasmon_eV": 10.2, "interband_onset_eV": null, "reflectance_percent": {"450 nm": 47, "550 nm": 47, "633 nm": 50, "650 nm": 52}, "permittivity_at_633_nm": {"ε1": -1.3, "ε2": 14}, "interband_ε2": {"0.5 eV": 25, "0.75 eV": 28, "1 eV": 15, "1.25 eV": 23, "1.5 eV": 24, "2 eV": 14, "3 eV": 12, "5 eV": 5.6}, "plasmonic_quality_−ε1/ε2_at_633_nm": 0.09, "colour_CIELAB": {"L*": 75, "a*": 0, "b*": 0, "C*": 0}, "sunlight_absorbed_by_an_opaque_piece_percent": 46, "daylight_through_a_10_nm_film_percent": 31, "width_of_hyperbolic_range_eV": 0.0, "absorption_of_a_small_sphere_in_water_um2_per_um3": {"400 to 700 nm": 18, "700 to 1350 nm": 6.4}, "mean_interband_ε2_from_800_to_2500_nm": 24}, "ground_state": {"method": "r²SCAN", "program": "dft", "energy_above_hull_meV_per_atom": 20, "magnetic_order": "none"}, "notes_on_the_results": {"notes": ["The free electrons' plasma energy is 4.18 eV (4.9 along a, 4.1 along b and 3.5 along c). The plasmon is given for light polarised along a, where the crystal conducts best. That polarisation's ε₁ first rises through zero at 0.98 eV, but with an ε₂ of 13 that is too damped to count as a plasmon. The lowest zero that is sharp, or has little loss, is the plasmon at 10.20 eV.", "Up to 8 eV, the mean ε₂ of the transitions between bands has local peaks of 34 at 0.6 eV and 26 at 1.4 eV. For light polarised along a, the ε₂ of the transitions between bands is already over 1 at 0.3 eV, the lowest energy that is looked at, so no onset is given. A clear window, in which it stays under 1 just above the plasmon, is looked for only where the plasmon lies under 5 eV.", "At 633 nm, depending on the polarisation, it reflects 52% along a, 45% along b and 53% along c, a contrast of 8 points.", "The absorption of a small sphere of it in water has no strong, clear peak between 0.5 and 5 eV, but rises to 88 μm² per μm³ by 5 eV. The sphere's plasmon needs ε₁ near −3.5 and a small ε₂.", "From 1.96 eV to 3.08 eV, ε₁ is negative for one polarisation and positive for another, and that is the widest of several such stretches. But to count as hyperbolic it has to be larger in size than ε₂ in both, and no such range is 0.05 eV wide. Within that stretch it comes nearest at 2.42 eV, where ε is −3.5 + 17i along a, 3.6 + 17i along b and −0.04 + 11i along c."]}, "run_times": {"this_property": ["r²SCAN single point with independent-particle optics (4 atoms, 672 k-points, 336-point k-mesh for the optics, 76 bands, k·p interpolation between the k-points): 57 s on 4 vCPUs (AMD EPYC)."]}}